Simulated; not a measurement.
{"formula": "Tl2MnGaO6", "space_group": "P1", "property": "altermagnetism and spin splitting", "method": {"name": "r²SCAN", "program": "dft", "known_error": "Its classing of a given order agreed with a second analysis for all 137 antiferromagnets in our tests, so it is as sure as the calculated order and structure."}, "notes": ["These values belong to the calculated collinear order, which may well not be the real one, and another order would have others.", "The values leave out spin–orbit coupling.", "The remaining notes are on the crystal's structure and ground state.", "r²SCAN can choose the wrong magnetic order, or give one to a crystal that really has none."], "caution": "The crystal's structure or ground state is in some doubt; see the notes after the results.", "structure": {"cell": {"a": 5.303, "b": 5.408, "c": 5.429, "alpha": 61.45, "beta": 89.96, "gamma": 61.94}, "sites": [["Tl", "1a", 0, 0, 0], ["Tl", "1a", 0.4863, 0.0083, 0.4965], ["Mn", "1a", 0.2609, 0.4733, 0.8061], ["Ga", "1a", 0.7596, 0.4702, 0.3046], ["O", "1a", 0.039, 0.34, 0.0819], ["O", "1a", 0.1236, 0.3382, 0.5933], ["O", "1a", 0.4094, 0.5588, 0.0663], ["O", "1a", 0.5097, 0.5646, 0.5725], ["O", "1a", 0.6406, 0.9304, 0.1038], ["O", "1a", 0.8892, 0.9979, 0.5725]], "relaxed_in": "r²SCAN", "starting_structure": "a calculated one from the Alexandria database"}, "values": {"is_altermagnet": false, "largest_spin_moment_within_a_sphere_μB": 3.23}, "ground_state": {"method": "r²SCAN", "program": "dft", "energy_above_hull_meV_per_atom": 98, "magnetic_order": "antiferromagnetic", "kind_of_order_is_decided_in_this_method": false}, "notes_on_the_results": {"notes": ["In the calculated order, spins are parallel out to 5.30 Å, and opposed in all of the Mn–Mn pairs at 5.41 Å and in all at 5.43 Å. The real crystal's pattern can be another.", "It isn't an altermagnet, since a translation takes one spin's atoms to the other's, which makes the two spins' bands the same at every k-point. None of the orders that were searched is one.", "The remaining notes are on the crystal's structure and ground state.", "The magnetic order is undecided, since the lowest states are too close to rank with confidence.", "Without a U, the gap in r²SCAN of a compound with moments on an open d shell can be several times too narrow."]}}